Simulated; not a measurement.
{"subject": "Diffusion of one Ni adatom on Co(0001) under 3% of biaxial compression", "series": ["Adatoms on Co(0001) under 3% of biaxial compression, in which the adatom changes", "Ni adatoms on Co(0001), under strain, in which the biaxial strain changes"], "substrate": "The cell has Co₆₄ and one adatom, in 9.76 × 9.76 Å at 60°, and is 22.0 Å high. It was cut from the hcp crystal (a = 2.516 Å in RPBE, and r²SCAN+rVV10's c/a of 1.626), with close-packed rows along x, and its lowest 32 atoms are held. In RPBE the slab's moments of over 0.3 μB are all parallel. The clean slab was relaxed in each semilocal method, also from one random shake, which found nothing lower by over 0.02 eV. No other reconstruction was tried, whatever the real face does.", "method": {"RPBE": "Plane-wave PAW in the DFT code, with a cutoff of 420 eV (the middle of a smooth one), 3 × 3 k-points centred on Γ, Gaussian smearing of 0.15 eV extrapolated to zero, and a dipole correction. Spin is collinear, with a free moment. Each site and saddle is converged to 0.03 eV/Å on DFT's own forces, and each saddle's DFT curvature along its path is negative or nearly zero, unless a doubt says otherwise. Forces had an SCF tolerance of 1e-6 eV an atom, which is looser than the default. Each energy had the default, and the program's search for lower electronic states. In a magnetic slab that search keeps the order of the slab's moments.", "r²SCAN+rVV10": "Converged in the same way at its own lattice constant (-2.1%), with a cutoff of 510 eV. RPBE's points didn't give its barriers, so it had a search of its own, from those paths.", "search": "The learned potential PET-OMat-S v1.0.0, corrected to this case's 11 RPBE points, proposed the structures. From 6 unlike places it found 2 sites and traced 2 paths between sites, and 4 exchanges with one surface atom, of which DFT followed the lowest if it came within about 0.6 eV of the hops. Every energy here is DFT's, but which sites a saddle joins, and the stability of each point in other directions, rest on that corrected potential. An exchange that DFT didn't follow can still end far below the adatom's lowest site.", "left_out": "The energies have no zero-point or thermal part, and no spin–orbit coupling. The cell is neutral, and the surface has no defects but those named."}, "known_errors": ["No measurement on a strained, capped, alloyed or partly covered metal was compared. Against 87 measured barriers on flat faces, mostly of metals, r²SCAN+rVV10's median error is 26% (0.08 eV), more often too high than too low, which misses our mark of 20%. Between cases that share an adatom or a substrate and differ by over 0.1 eV, it has the right order in 169 of 186 pairs, with a mean error of 47% of the mean difference. The measurements have errors too, and those of different laboratories sometimes differ severalfold. On the 67 that all three have, the median errors are 25% in r²SCAN+rVV10, 26% in PBEsol and 19% in RPBE.", "Against 26 measured adsorption energies of metal atoms, nearly all on metals, r²SCAN+rVV10's median error is 26% (0.53 eV; always guessing the measured median gives 15%), and it binds too strongly in 21. That misses our mark of 10%.", "A harder search from other starts, begun on another potential, was made for 24 random cases of this sort. It changed none of 31 barriers by over 0.03 eV, and 2 more had a value in only one of the searches. Rearranged structures are only met by chance, and it met one over 0.1 eV below the usual search's lowest in 1 of those cases. In one its lowest site was 1.6 eV (20%) higher.", "In 15 random cases on flat metals, two more layers with a finer k-mesh and more vacuum changed barriers by a mean of 0.01 eV (2% of their mean size) and at most 0.03 eV, and adsorption energies by a mean of 0.04 eV (1% or less of their mean size) and at most 0.14 eV. In 1 case the larger cell gave no barrier. In one more the two cells' lowest sites were unlike structures, 2.8 eV apart.", "In 11 random cases on flat metals, a wider cell changed barriers by a mean of 0.01 eV (3% of their mean size) and at most 0.07 eV, and adsorption energies by a mean of 0.04 eV (1% of their mean size) and at most 0.11 eV. In one more the two cells' lowest sites were unlike structures, 1.1 eV apart."], "meanings": "An adsorption energy is from the clean slab and the free atom, and is negative where the atom binds. A barrier for hopping is the highest saddle on the lowest route that was found from the adatom's lowest site to a copy of it, less that site's energy. A structure counts as rearranged, and not as a site, if an atom of the slab has left its place, or if the adatom lies over 2 Å below where it would touch the slab from above (by covalent radii).", "energies_eV": {"barrier for hopping, in the easiest direction": {"RPBE": 0.117, "r²SCAN+rVV10": 0.037}, "adsorption energy": {"RPBE": -3.226, "r²SCAN+rVV10": -3.739}}, "rates_per_second": {"about": "At 25, 100, 250 and 400 °C, for crossing one copy of that saddle from the site that its barrier counts from, by transition-state theory with no tunnelling or recrossing. Every method takes RPBE's prefactors, which treat the adatom alone, on a held slab, as a quantum harmonic oscillator. The prefactors haven't been checked against measurements, and an error of 0.1 eV in a barrier changes a rate 49-fold at 25 °C and 5.6-fold at 400 °C.", "hopping, in the easiest direction": {"prefactor": "2.5e12, 2.5e12, 2.5e12, 2.5e12 (from vibrations of 2.9, 2.9 and 6.6 THz at the site, and 3.4 and 6.5 THz across the saddle)", "RPBE": "2.7e10, 6.6e10, 1.9e11, 3.3e11", "r²SCAN+rVV10": "6.0e11, 8.0e11, 1.1e12, 1.3e12"}}, "routes_in_RPBE": {"barrier for hopping, in the easiest direction": "Routes of this height span the whole plane. On the corrected potential one of them has 2 moves, of 1.4 and 1.4 Å, and advances by (2.4, 0.0) Å."}, "sites_and_saddles_in_RPBE": {"lowest site": {"place": "an hcp hollow (above an atom of the second layer)", "nearest_neighbours_A": "2 Co at 2.31, 1 Co at 2.32", "height_over_the_clean_slab's_outermost_atom_A": 1.83, "most_displaced_atom_of_the_slab": "Co, by 0.05 Å", "adatom's_Bader_charge_e": 0.0, "adatom's_Hirshfeld_moment_muB_along_the_top_layer's": 0.91, "change_in_the_work_function_eV": -0.52, "atoms_around_the_adatom_A": "Ni 0.00 0.00 0.00; Co -1.25 -0.72 -1.80; Co 1.26 -0.72 -1.80; Co 0.00 1.45 -1.80; Co 0.00 -2.81 -1.82; Co -2.44 1.41 -1.82; Co 2.44 1.41 -1.82; Co 0.00 0.00 -3.82; Co -2.44 -2.82 -1.84; Co -3.66 -0.70 -1.84; Co 2.44 -2.82 -1.84; Co -1.22 3.53 -1.84; Co 1.22 3.53 -1.84; Co 3.67 -0.70 -1.84"}, "saddle of the hop": {"energy_over_the_lowest_site_eV": 0.117, "place": "a bridge", "nearest_neighbours_A": "2 Co at 2.28, 1 Co at 2.58", "height_over_the_clean_slab's_outermost_atom_A": 1.84, "most_displaced_atom_of_the_slab": "Co, by 0.11 Å", "adatom's_Bader_charge_e": 0.0, "adatom's_Hirshfeld_moment_muB_along_the_top_layer's": 0.91, "change_in_the_work_function_eV": -0.53, "adatom's_rough_share_of_the_motion_along_the_path": 0.95, "atoms_around_the_adatom_A": "Ni 0.00 0.00 0.00; Co -1.28 0.17 -1.88; Co 1.28 0.17 -1.87; Co 0.00 -1.91 -1.73; Co 0.00 2.26 -1.77; Co -2.45 -1.95 -1.84; Co 2.45 -1.95 -1.84; Co -2.45 2.29 -1.85; Co 2.45 2.29 -1.85; Co 0.00 0.88 -3.85; Co -3.67 0.17 -1.86; Co 3.67 0.17 -1.86"}, "other site 1": {"energy_over_the_lowest_site_eV": 0.097, "place": "an fcc hollow (above no atom of the second layer)", "nearest_neighbours_A": "3 Co at 2.33", "height_over_the_clean_slab's_outermost_atom_A": 1.87, "most_displaced_atom_of_the_slab": "Co, by 0.05 Å", "adatom's_Bader_charge_e": 0.0, "adatom's_Hirshfeld_moment_muB_along_the_top_layer's": 0.89, "change_in_the_work_function_eV": -0.53, "atoms_around_the_adatom_A": "Ni 0.00 0.00 0.00; Co -1.24 0.72 -1.83; Co 1.25 0.72 -1.83; Co 0.00 -1.44 -1.83; Co 0.00 2.81 -1.85; Co -2.44 -1.41 -1.85; Co 2.44 -1.41 -1.85; Co 0.00 1.41 -3.87; Co -1.22 -0.71 -3.87; Co 1.22 -0.71 -3.87; Co -2.44 2.82 -1.88; Co -3.66 0.70 -1.88; Co 2.44 2.82 -1.88; Co 3.66 0.70 -1.88; Co -1.22 -3.53 -1.88; Co 1.22 -3.53 -1.88"}}, "in_the_other_searches": {"r²SCAN+rVV10": {"lowest site": {"place": "an fcc hollow (above no atom of the second layer)", "nearest_neighbours_A": "3 Co at 2.29", "size_of_the_adatom's_moment_muB": 1.17}, "saddle of the easiest hop": {"place": "0.3 Å from an hcp hollow (above an atom of the second layer)", "nearest_neighbours_A": "2 Co at 2.24, 1 Co at 2.41", "size_of_the_adatom's_moment_muB": 1.06}}}, "clean_surface": {"work_function_eV": {"RPBE": 4.9, "r²SCAN+rVV10": 5.22}, "top_layer's_d_band_centre_from_the_Fermi_level_eV": {"RPBE": {"Co": -1.43}}, "largest_Hirshfeld_moment_of_an_atom_muB": {"RPBE": 1.69, "r²SCAN+rVV10": 1.81}}, "free_atom": {"moment_muB": {"RPBE": 2.0, "r²SCAN+rVV10": 2.0}}, "run_times": ["r²SCAN+rVV10 relaxation of a bulk metal in the DFT code (2 atoms): 14 s on 8 vCPUs (AMD EPYC).", "r²SCAN+rVV10 relaxation of a clean slab (64 atoms): 282 s on 16 vCPUs (AMD EPYC).", "RPBE relaxation of a bulk metal in the DFT code (2 atoms): 13 s on 8 vCPUs (AMD EPYC).", "RPBE relaxation of a clean slab, 2 runs (64 atoms): 45 to 402 s each on 16 vCPUs (Intel Xeon, Intel Xeon 6975P-C).", "search for sites and paths on the learned potential PET-OMat-S v1.0.0 (65 atoms): 75 s on 8 vCPUs (Intel Xeon).", "RPBE single points that steer the search in the DFT code, 3 runs (65 atoms): 13 to 23 s each on one H100.", "search for sites and paths on the learned potential PET-OMat-S v1.0.0, corrected to the DFT points so far, 4 runs (65 atoms): 86 to 176 s each on 8 vCPUs (Intel Xeon).", "RPBE points that settle a minimum, and its search for lower states, in the DFT code, 2 runs (65 atoms): 27 to 28 s each on one H100.", "RPBE points that settle a saddle, and its search for lower states, in the DFT code (65 atoms): 45 s on one H100.", "RPBE single point of a clean slab, with the search for lower states, in the DFT code (64 atoms): 152 s on 16 vCPUs (AMD EPYC).", "RPBE states of a free atom in the DFT code (1 atoms): 18 s on 8 vCPUs (AMD EPYC).", "RPBE single points for the adatom's vibrations in the DFT code, 2 runs (65 atoms): 25 to 27 s each on one H100.", "r²SCAN+rVV10 single point of a clean slab, with the search for lower states, in the DFT code (64 atoms): 862 s on 16 vCPUs (Intel Xeon).", "r²SCAN+rVV10 states of a free atom in the DFT code (1 atoms): 150 s on 8 vCPUs (AMD EPYC).", "r²SCAN+rVV10 points that settle a minimum, and its search for lower states, in the DFT code, 2 runs (65 atoms): 37 to 38 s each on one H100.", "r²SCAN+rVV10 points that settle a saddle, and its search for lower states, in the DFT code (65 atoms): 111 s on one H100.", "r²SCAN+rVV10 single points that steer the search in the DFT code (65 atoms): 19 s on one H100."]}